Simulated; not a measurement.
{"formula": "Y4Ir7Ga6", "space_group": "Im-3m", "property": "optical response and colour of a metal", "method": {"name": "r²SCAN", "program": "dft", "known_error": "In our tests on 21 metals, its reflectance near 633 nm missed the measured one by 4 percentage points in the median, but by 19 to 28 in copper, TiN and AuAl₂, and in an earlier test by 38 in VN."}, "notes": ["The spectrum is that of independent particles, without local fields or spin–orbit coupling. The free electrons' damping isn't calculated, but taken as 0.1 eV. The transitions between bands are smeared by 0.1 eV, and their lifetimes, which would smooth peaks and dips, are left out.", "A reflectance is a flat surface's at normal incidence, and the colour is that of its mirror reflection in daylight. They and ε are means over polarisations. The film is free-standing and has that mean ε, and the sunlight is AM1.5G. The sphere is far smaller than the wavelength, and a value for a range is a mean over photon energy. The dip is the lowest clear local minimum from 390 to 750 nm, and its place is only rough.", "The lowest plasmon is taken as the first energy at which ε₁ rises through zero with an ε₂ under 2, or under 5 if that zero is sharp. The strongest peak of energy loss can lie far higher. Over 8 eV ε₁ often grazes zero, so the plasmon can be many eV wide, and another zero could have counted. Its energy hasn't been tested against measurement."], "structure": {"cell": {"a": 8.366}, "sites": [["Y", "8c", 0.25, 0.25, 0.25], ["Ir", "2a", 0, 0, 0], ["Ir", "12d", 0.25, 0, 0.5], ["Ga", "12e", 0.3151, 0, 0]], "relaxed_in": "r²SCAN", "starting_structure": "a calculated one from the Alexandria database"}, "values": {"unscreened_plasma_energy_of_free_electrons_eV": 2.99, "lowest_plasmon_eV": 14.45, "interband_onset_eV": null, "reflectance_percent": {"450 nm": 49, "550 nm": 45, "633 nm": 43, "650 nm": 43}, "permittivity_at_633_nm": {"ε1": 7.9, "ε2": 15}, "dip_in_reflectance": {"wavelength_nm": 650, "reflectance_percent": 43}, "interband_ε2": {"0.5 eV": 73, "0.75 eV": 68, "1 eV": 32, "1.25 eV": 23, "1.5 eV": 14, "2 eV": 15, "3 eV": 19, "5 eV": 9.0}, "colour_CIELAB": {"L*": 74, "a*": -2, "b*": -4, "C*": 4}, "sunlight_absorbed_by_an_opaque_piece_percent": 46, "daylight_through_a_10_nm_film_percent": 25, "absorption_of_a_small_sphere_in_water_um2_per_um3": {"400 to 700 nm": 11, "700 to 1350 nm": 7.1}, "mean_interband_ε2_from_800_to_2500_nm": 41}, "ground_state": {"method": "r²SCAN", "program": "dft", "energy_above_hull_meV_per_atom": 8, "magnetic_order": "none"}, "notes_on_the_results": {"notes": ["The mean ε₁ first rises through zero at 0.36 eV, but with an ε₂ of 72 that is too damped to count as a plasmon. The lowest zero that is sharp, or has little loss, is the plasmon at 14.45 eV.", "Up to 8 eV, the mean ε₂ of the transitions between bands has local peaks of 78 at 0.6 eV, 21 at 2.5 eV and 12 at 4.6 eV. It is already over 1 at 0.3 eV, the lowest energy that is looked at, so no onset is given. A clear window, in which it stays under 1 just above the plasmon, is looked for only where the plasmon lies under 5 eV.", "Between 0.5 and 5 eV, a small sphere of it in water absorbs with its most prominent peak at 4.00 eV, where its cross-section for each volume is 42 μm² per μm³ and ε is −0.76 + 9.3i. By 5 eV that cross-section has risen further, to 57. The sphere's plasmon needs ε₁ near −3.5 and a small ε₂."]}, "run_times": {"this_property": ["r²SCAN single point with independent-particle optics (17 atoms, 6×6×6 k-mesh, 264 bands, k·p interpolation between the k-points): 2.1 min on 4 vCPUs (AMD EPYC)."]}}